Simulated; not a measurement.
{"formula": "YbCo2Ge2", "space_group": "I4/mmm", "property": "electric field gradients and quadrupole couplings", "method": {"name": "r²SCAN", "program": "dft", "known_error": "In our tests on 74 crystals, none a known magnet or with a U, 83 quadrupole couplings lay typically 10% from the measured ones, but small ones can be far off, and in four salts with nearly degenerate d orbitals Fe's Mössbauer splittings were mostly 1.6 to 3 times too large."}, "notes": ["The gradients are for atoms at rest. Vzz is the tensor's principal value of largest size. A coupling is the size of eQVzz/h, for the isotope's tabulated quadrupole moment Q (Stone, IAEA, INDC(NDS)-0833, 2021).", "Spin–orbit coupling is left out, which can move the gradients at and beside Yb. In our tests it moved some heavy elements' by next to nothing, and Bi's in Bi₂Se₃ by over half.", "The gradients are those of the magnetic state, whose order, uneven filling of the orbitals or slight distortion can give a site a gradient or an asymmetry that the structure's symmetry forbids. Where it makes a site's atoms differ, the largest is given. An NQR line leaves out the hyperfine field of that order, which would split it.", "The remaining notes are on the crystal's structure and ground state.", "r²SCAN binds trivalent Yb too weakly, by about 0.6 eV for each Yb atom beyond its usual error, and divalent YbCl₂ by 0.4, in our tests against measurement. It also puts Yb's filled 4f levels too high, which narrows the gap of a compound of divalent Yb or closes it."], "caution": "Some of these results are doubtful; see the notes after them.", "structure": {"cell": {"a": 3.917, "c": 10.126}, "sites": [["Yb", "2a", 0, 0, 0], ["Co", "4d", 0, 0.5, 0.25], ["Ge", "4e", 0, 0, 0.371]], "relaxed_in": "r²SCAN", "starting_structure": "a calculated one from the Materials Project"}, "values": {"sites": {"Yb": {"Vzz_1e21_V_per_m2": null}, "Co": {"Vzz_1e21_V_per_m2": -2.74, "asymmetry": 0.0, "Vzz_axis": "along c", "isotope": "59Co", "quadrupole_coupling_size_MHz": 27.8, "highest_NQR_line_MHz": 5.97}, "Ge": {"Vzz_1e21_V_per_m2": 7.26, "asymmetry": 0.0, "isotope": "73Ge", "quadrupole_coupling_size_MHz": 34.4, "highest_NQR_line_MHz": 5.73}}}, "ground_state": {"method": "r²SCAN", "program": "dft", "energy_above_hull_meV_per_atom": 0, "magnetic_order": "ferrimagnetic", "kind_of_order_is_decided_in_this_method": false}, "notes_on_the_results": {"notes": ["In 10²¹ V/m², Vzz comes out as −7.8 (asymmetry 0.00) at Yb. That isn't given as a value, since the f shell may be partly filled, and this calculation can't be relied on for which of its orbitals are filled.", "By Löwdin's projections, Co's d orbitals hold 7.97 electrons, and dxy + dx²−y² − (dxz + dyz)/2 − dz² is −0.14, with z along the axis of Vzz. These counts move charge from anions to cations, so they compare only between sites with like neighbours, and to about 0.03 electron. A positive imbalance makes Vzz more positive, but uneven p orbitals, which aren't counted, often outweigh it.", "At Ge, a coarser mesh of k-points may change the gradient by up to a quarter, or by 0.04 × 10²¹ V/m² where it is small.", "The remaining notes are on the crystal's structure and ground state.", "The magnetic order is undecided, since the lowest states are too close to rank with confidence. DFT often gives a metal weak moments that the real one lacks, so this one's may not be real.", "Spin–orbit coupling takes the ground state's density of states at the Fermi level from 0.62 to 1.32 per eV per atom. So large a change may come from a sharp peak, and is then unreliable."]}, "run_times": {"this_property": ["r²SCAN single point with electric field gradients (10 atoms, 2,560 k-points, spin-polarised): 2.4 min on 32 vCPUs (AMD EPYC).", "r²SCAN single point with electric field gradients (10 atoms, 1,152 k-points, spin-polarised): 5.5 min on 16 vCPUs (AMD EPYC).", "r²SCAN single point (10 atoms, 600 k-points, spin-polarised): 65 s on 16 vCPUs (AMD EPYC).", "Together these used 3.0 vCPU-hours."]}}